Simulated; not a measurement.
{"formula": "FrPu2Cl6", "space_group": "C2/m", "property": "magnetic ground state among collinear orders", "method": {"name": "r²SCAN+U (U = 1 eV on Pu)", "program": "dft", "known_error": "Our tests don't give its error for the magnetic order of a compound of Np or Pu, and it can choose the wrong order, or give one to a crystal that really has none."}, "notes": ["The moments are spins alone, and a site's is that within a sphere whose radius is about 0.4 of its atom's shortest bond.", "The values with spin–orbit coupling rest on a further run, with no atom moved and the spins started along c. All the others leave it out. A small change in an actinide's spin doesn't show that the coupling matters little.", "Nearly all the compounds of Fr from which the hull is built are copies of like elements' compounds, so a missing competing phase is likelier than usual.", "The moments on plutonium are the spins alone, without the orbital moment, which opposes the spin and is usually as large or larger. The real moments on plutonium, and their order, may be quite different, or they may vanish. With five 5f electrons plutonium's real moment is about 1 μB at most, and with six it is zero, so a larger spin here doesn't mean a larger real moment."], "caution": "Some of these results are doubtful; see the notes after them.", "structure": {"cell": {"a": 7.578, "b": 12.464, "c": 7.673, "beta": 90.59}, "sites": [["Fr", "2a", 0, 0, 0], ["Pu", "4h", 0, 0.3316, 0.5], ["Cl", "4i", 0.3652, 0, 0.2988], ["Cl", "8j", 0.2027, 0.191, 0.7107]], "relaxed_in": "r²SCAN+U (U = 1 eV on Pu)", "starting_structure": "a guess, made by putting other elements into another crystal's structure, with its cell estimated from like compounds, by learned potentials and a fit to DFT's volumes"}, "values": {"magnetic_order": "ferromagnetic", "kind_of_order_is_decided_in_this_method": false, "net_moment_μB_per_formula_unit": 11.0, "magnetisation_T": 0.35, "site_moments_μB": {"Pu": 5.12}, "with_spin_orbit": {"sizes_of_spin_moments_μB": {"Pu": 4.96}, "net_spin_moment_μB_per_formula_unit": 10.72}, "without_it_on_the_same_k_points": {"sizes_of_spin_moments_μB": {"Pu": 5.12}, "net_spin_moment_μB_per_formula_unit": 11.0}}, "ground_state": {"method": "r²SCAN+U", "program": "dft", "energy_above_hull_meV_per_atom": 12}, "notes_on_the_results": {"notes": ["By their coarse meshes of k-points, the list's energies can be several meV off.", "The crystal's relaxation began in space group P-31m with 9 atoms in the primitive cell, and didn't keep that symmetry.", "The magnetic order is undecided, since the lowest states are too close to rank with confidence. One of them has opposed spins and no net moment, and the values are for another.", "This is the lowest state found from 13 collinear starts. The list's distances and energies, per Pu, are from rougher runs with fewer k-points, on the structure relaxed from parallel spins. With the full k-points, and relaxed only where that promised a gain, the best other state lies within 0.1 meV per Pu of it. The list leaves out further states, from +3.1 up.", "The electrons with a U may settle in several states, and this is the lowest that a search found in this cell. The orbitals with a U have less symmetry than the starting structure, and the atoms were free to follow. An order of f orbitals can distort a crystal far more here than it really does."]}}